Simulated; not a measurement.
{"material": "amorphous SiO₂/largely crystalline HfO₂ with an oxide layer of 75% Pr and 25% Zr", "family": "dipole layers between amorphous silica and largely crystalline hafnia", "design": {"dopant": "Zr", "codopant": "Pr", "share": 75}, "added_cations_1e14_per_cm2": {"Pr": 5.44, "Zr": 1.81}, "method": "Learned potentials made this structure. NEP89 quenched the two films, and PET-MAD relaxed them, and then, with every mass set to 25 u, melted the middle of the stack at 5000 K, held it at 3200 K for 4.5 ps, cooled it to 1400 K in 9 ps and then to 100 K, and relaxed it. r²SCAN in our DFT code at 500 eV (PAW, Γ point, dipole correction) then relaxed it for up to 12 steps, towards 0.12 eV/Å. Atoms tagged 0 stayed where the potentials put them, and those tagged 2 moved as one body. The undoped stacks' and crystalline oxides' values were calculated beforehand in our DFT code, with the same PAW files. A threshold shift is the vacuum step of a blank, which is the same stack with a layer of HfO₂, less this stack's. The learned potential is poor for open 4f shells, so it melted La in place of Pr, and only the DFT relaxation tells the two apart. There Pr is trivalent, with its 4f electrons held in the core, so their levels are left out of the gap.", "check_against_measurements": "This method missed its check: for six elements, differences between mean shifts were 0.32 V off, where 0.25 was allowed and predicting no change gives 0.44. That supports a large change's direction, and not its size. The other quantities are unchecked. No measured shift was compared for Pr. No measured shift was compared for Zr.", "limits": "There is no silicon channel, gate metal or fixed charge, and the layer was put at the interface by hand. The potentials have no explicit long-range electrostatics. PET-MAD's energies favour large dipoles more than r²SCAN's do, so it probably exaggerates differences between layers. The slab's free faces can set its gap. The melt's height is fixed by an assumed volume for each oxide, which the added thickness mostly repeats.", "note": "This is one small glass. Its step scatters from glass to glass by 0.6 to 1.2 V, depending on the layer, so only the mean of many is a prediction. A state's shares are as our DFT code divides it among the atoms, and another division would give other shares.", "caution": "Some of these results are doubtful; see the notes after them.", "zero_of_the_shifts": "The blank only adds HfO₂ to HfO₂, which should shift nothing, yet its vacuum step lies 0.26 ± 0.05 V from that of the stack with no layer, for an unknown cause. So the zero of these shifts is unsure by about that much, and those from the blank were mostly more negative than the measured ones.", "threshold_shift_of_all_cells_V": {"mean": -0.411, "standard_error": 0.062, "cells": 128, "mean_from_the_stack_with_no_layer": -0.146}, "r2SCAN": {"vacuum_step_hafnia_less_silica_eV": -0.647, "slab_gap_eV": 4.347, "highest_filled_state_shares": {"O": 0.96, "Si": 0.0, "Hf": 0.04, "Pr": 0.0, "Zr": 0.0}, "lowest_empty_state_shares": {"O": 0.47, "Si": 0.02, "Hf": 0.13, "Pr": 0.14, "Zr": 0.24}, "threshold_shift_V": -1.043, "largest_force_left_eV_per_angstrom": 0.064, "dopants": {"Pr": {"effective_coordination_number": 5.92, "oxygen_bond_angstrom": 2.446, "share_of_its_oxygens_on_Si": 0.38, "share_of_its_oxygens_on_Hf": 0.5}, "Zr": {"effective_coordination_number": 5.05, "oxygen_bond_angstrom": 2.055, "share_of_its_oxygens_on_Si": 0.36, "share_of_its_oxygens_on_Hf": 0.36}}, "Si_O_Si_bridges": 43, "oxygens_on_one_Si": 10, "O_O_bonds": 0}, "structure_from_the_learned_potentials": {"cell_angstrom": [10.5, 10.5, 29.0], "elements": "O O O O O O O O O Si O O Si Si O Si Si Si O O O O O O O Si O O O O O Si O O O O O O O O O O Si Si Si O Si O O O Si O O O Si Si O O Si Si Si O Si O Si Si O O Si O Si Si O Hf O O O O O O O Hf Hf O O O Hf Hf O Hf O O O Hf Hf O Hf O O O Hf O O O O O O Hf O O O O Hf O O Hf O Hf Hf O O O O Hf O Hf O O O O O Hf O Hf Hf O Hf Hf O Hf O Hf O O O Pr O O O Zr O Pr O Pr O O Pr O Pr O Pr O O Zr O", "tags": "100100010010101110101101110110001101111000110010000000101110111110110000222121121221112121122211111112121211212221111122122112111222221221222122111111111111111111111", "positions_angstrom": [[2.223, 2.586, 10.003], [7.977, 2.748, 6.705], [0.426, 9.484, 7.288], [4.948, 10.178, 12.673], [2.584, 2.646, 5.578], [4.185, 0.449, 6.039], [9.515, 9.741, 5.101], [2.052, 5.24, 9.968], [2.039, 4.202, 7.604], [7.746, 1.691, 7.901], [0.051, 9.745, 12.206], [6.371, 1.012, 7.444], [2.373, 1.133, 9.338], [0.568, 9.525, 5.661], [7.315, 10.496, 13.84], [5.26, 5.014, 9.52], [9.35, 4.242, 14.036], [9.56, 9.828, 8.075], [6.482, 10.35, 10.024], [1.297, 8.131, 5.164], [8.571, 5.897, 10.068], [3.862, 0.531, 9.592], [8.597, 4.931, 5.464], [7.536, 6.781, 12.306], [7.483, 2.199, 9.413], [2.806, 3.907, 10.679], [0.085, 3.268, 6.076], [8.894, 4.506, 12.459], [5.709, 6.1, 10.628], [8.351, 9.051, 7.32], [9.152, 0.88, 7.905], [5.559, 10.349, 6.697], [5.303, 1.74, 14.185], [10.103, 6.808, 12.11], [2.138, 6.81, 7.34], [1.126, 0.366, 10.056], [9.685, 9.299, 9.598], [6.6, 1.644, 11.894], [2.447, 3.902, 12.291], [9.245, 4.48, 8.048], [2.243, 1.184, 7.73], [7.773, 6.522, 7.415], [8.846, 5.935, 11.669], [4.246, 8.832, 12.146], [9.147, 3.828, 6.539], [1.614, 5.299, 5.281], [6.056, 0.774, 13.167], [8.038, 7.598, 5.078], [1.598, 0.23, 5.328], [6.657, 4.666, 8.675], [1.607, 3.85, 6.086], [4.051, 5.562, 8.598], [10.165, 6.702, 6.444], [6.602, 9.758, 5.557], [7.378, 1.107, 10.605], [1.216, 6.734, 6.004], [2.931, 3.278, 14.907], [5.694, 5.036, 13.142], [5.006, 9.863, 9.485], [2.69, 1.112, 6.161], [5.948, 6.288, 12.221], [2.733, 8.76, 12.723], [10.247, 10.328, 10.744], [4.425, 8.744, 10.515], [1.89, 3.081, 13.694], [8.066, 5.465, 8.595], [4.424, 3.884, 10.386], [8.926, 0.766, 10.989], [8.619, 6.443, 6.042], [5.19, 9.317, 7.929], [2.451, 5.576, 8.352], [8.099, 9.102, 5.708], [5.601, 3.968, 22.104], [4.132, 7.468, 23.492], [2.836, 2.222, 23.867], [1.701, 5.813, 20.219], [5.278, 9.218, 23.917], [6.996, 5.752, 20.251], [10.144, 10.42, 15.11], [8.131, 3.97, 21.914], [7.018, 2.166, 20.236], [6.718, 5.718, 22.395], [1.467, 2.221, 22.392], [9.572, 0.924, 17.844], [9.544, 5.772, 20.043], [9.053, 5.621, 14.896], [1.468, 9.22, 22.39], [0.481, 5.64, 18.6], [0.029, 2.218, 23.918], [5.685, 9.254, 18.415], [4.517, 4.017, 18.189], [2.837, 9.223, 23.864], [2.835, 5.724, 23.866], [4.131, 0.468, 23.494], [8.415, 3.97, 19.834], [1.7, 2.2, 20.266], [3.16, 3.99, 19.791], [7.021, 9.214, 20.241], [7.038, 3.981, 18.413], [4.226, 5.748, 20.041], [3.393, 7.854, 16.421], [2.882, 7.47, 21.907], [1.808, 9.21, 20.219], [5.276, 5.718, 23.917], [2.328, 9.514, 15.752], [8.086, 5.721, 23.871], [9.778, 3.996, 18.212], [5.717, 2.294, 18.608], [0.351, 3.971, 22.105], [7.052, 7.494, 18.276], [0.352, 7.47, 22.104], [0.03, 9.22, 23.917], [9.382, 7.47, 23.497], [0.545, 8.045, 14.367], [5.832, 2.224, 16.583], [5.733, 5.665, 18.594], [9.472, 9.206, 19.436], [3.012, 0.455, 19.757], [4.13, 3.967, 23.495], [8.132, 0.47, 21.913], [9.534, 2.189, 20.07], [8.088, 2.222, 23.872], [8.133, 7.469, 21.913], [0.46, 2.288, 18.632], [1.891, 7.356, 17.936], [6.719, 2.22, 22.397], [4.282, 9.205, 19.86], [7.013, 0.388, 18.215], [4.456, 7.352, 18.14], [2.881, 0.47, 21.908], [5.603, 0.47, 22.105], [9.384, 0.468, 23.496], [0.353, 0.47, 22.101], [1.467, 5.721, 22.391], [3.045, 7.525, 19.782], [5.278, 2.219, 23.922], [6.719, 9.219, 22.394], [8.387, 0.441, 19.72], [5.605, 7.469, 22.104], [9.381, 3.969, 23.499], [8.087, 9.222, 23.87], [8.398, 7.528, 19.802], [2.879, 3.97, 21.911], [0.029, 5.72, 23.92], [1.748, 3.978, 18.313], [1.712, 6.56, 13.263], [9.634, 6.972, 17.769], [3.295, 6.461, 15.112], [5.034, 7.533, 12.728], [1.217, 9.989, 13.964], [8.602, 3.016, 14.726], [3.898, 0.93, 15.957], [4.467, 0.575, 18.236], [0.225, 9.368, 17.327], [4.203, 2.252, 20.033], [8.163, 8.382, 15.745], [5.094, 4.206, 15.126], [4.946, 9.212, 16.452], [8.818, 8.573, 13.563], [1.77, 0.732, 18.106], [7.999, 1.175, 15.855], [6.253, 5.765, 16.512], [1.71, 1.475, 13.548], [8.099, 6.616, 16.431], [0.519, 4.006, 13.96]]}, "structure_after_r2SCAN": {"cell_angstrom": [10.5, 10.5, 29.0], "elements": "O O O O O O O O O Si O O Si Si O Si Si Si O O O O O O O Si O O O O O Si O O O O O O O O O O Si Si Si O Si O O O Si O O O Si Si O O Si Si Si O Si O Si Si O O Si O Si Si O Hf O O O O O O O Hf Hf O O O Hf Hf O Hf O O O Hf Hf O Hf O O O Hf O O O O O O Hf O O O O Hf O O Hf O Hf Hf O O O O Hf O Hf O O O O O Hf O Hf Hf O Hf Hf O Hf O Hf O O O Pr O O O Zr O Pr O Pr O O Pr O Pr O Pr O O Zr O", "tags": "100100010010101110101101110110001101111000110010000000101110111110110000222121121221112121122211111112121211212221111122122112111222221221222122111111111111111111111", "positions_angstrom": [[2.315, 2.646, 10.012], [7.977, 2.748, 6.705], [0.426, 9.484, 7.288], [4.871, 10.333, 12.566], [2.584, 2.646, 5.578], [4.185, 0.449, 6.039], [9.515, 9.741, 5.101], [2.055, 5.276, 9.961], [2.039, 4.202, 7.604], [7.746, 1.691, 7.901], [0.142, 9.863, 12.119], [6.371, 1.012, 7.444], [2.424, 1.199, 9.329], [0.568, 9.525, 5.661], [7.272, 10.66, 13.689], [5.288, 5.083, 9.526], [9.457, 4.416, 13.943], [9.56, 9.828, 8.075], [6.519, 10.373, 9.998], [1.297, 8.131, 5.164], [8.614, 5.976, 10.012], [3.912, 0.593, 9.566], [8.597, 4.931, 5.464], [7.637, 6.943, 12.218], [7.505, 2.251, 9.381], [2.864, 3.984, 10.685], [0.085, 3.268, 6.076], [9.048, 4.659, 12.356], [5.753, 6.241, 10.556], [8.351, 9.051, 7.32], [9.152, 0.88, 7.905], [5.559, 10.349, 6.697], [5.208, 1.941, 13.992], [10.176, 7.015, 11.973], [2.138, 6.81, 7.34], [1.13, 0.471, 9.99], [9.708, 9.33, 9.598], [6.555, 1.777, 11.774], [2.525, 4.042, 12.287], [9.245, 4.48, 8.048], [2.243, 1.184, 7.73], [7.773, 6.522, 7.415], [8.941, 6.09, 11.591], [4.287, 8.912, 12.092], [9.147, 3.828, 6.539], [1.614, 5.299, 5.281], [5.989, 0.933, 13.051], [8.038, 7.598, 5.078], [1.598, 0.23, 5.328], [6.657, 4.666, 8.675], [1.607, 3.85, 6.086], [4.051, 5.562, 8.598], [10.165, 6.702, 6.444], [6.602, 9.758, 5.557], [7.379, 1.164, 10.567], [1.216, 6.734, 6.004], [3.0, 3.456, 14.911], [5.819, 5.166, 13.03], [5.031, 9.901, 9.467], [2.69, 1.112, 6.161], [6.05, 6.439, 12.146], [2.77, 8.76, 12.632], [10.272, 10.423, 10.675], [4.431, 8.781, 10.466], [1.99, 3.242, 13.683], [8.066, 5.465, 8.595], [4.481, 3.984, 10.441], [8.919, 0.802, 10.968], [8.619, 6.443, 6.042], [5.19, 9.317, 7.929], [2.451, 5.576, 8.352], [8.099, 9.102, 5.708], [5.829, 4.29, 21.784], [4.359, 7.79, 23.171], [3.063, 2.543, 23.546], [1.916, 6.126, 19.9], [5.506, 9.54, 23.597], [7.224, 6.065, 19.946], [10.235, 10.643, 14.903], [8.358, 4.292, 21.594], [7.248, 2.469, 19.91], [6.945, 6.04, 22.074], [1.695, 2.543, 22.071], [9.78, 1.2, 17.566], [9.773, 6.077, 19.751], [9.215, 5.839, 14.73], [1.696, 9.542, 22.069], [0.684, 5.955, 18.294], [0.257, 2.54, 23.598], [5.882, 9.551, 18.135], [4.716, 4.329, 17.86], [3.064, 9.545, 23.544], [3.062, 6.046, 23.545], [4.359, 0.79, 23.174], [8.636, 4.28, 19.519], [1.911, 2.51, 19.932], [3.359, 4.304, 19.468], [7.235, 9.532, 19.925], [7.244, 4.304, 18.112], [4.438, 6.046, 19.754], [3.591, 8.092, 16.161], [3.109, 7.792, 21.586], [2.017, 9.536, 19.887], [5.504, 6.039, 23.596], [2.478, 9.727, 15.528], [8.313, 6.043, 23.55], [9.982, 4.314, 17.905], [5.927, 2.609, 18.312], [0.579, 4.293, 21.784], [7.241, 7.78, 18.002], [0.58, 7.792, 21.784], [0.257, 9.542, 23.597], [9.61, 7.792, 23.176], [0.562, 8.25, 14.334], [6.008, 2.483, 16.306], [5.93, 5.975, 18.324], [9.69, 9.511, 19.171], [3.218, 0.769, 19.455], [4.358, 4.289, 23.174], [8.359, 0.792, 21.592], [9.764, 2.506, 19.76], [8.315, 2.544, 23.551], [8.36, 7.791, 21.592], [0.663, 2.596, 18.301], [2.085, 7.672, 17.641], [6.946, 2.542, 22.076], [4.492, 9.5, 19.588], [7.231, 0.665, 17.895], [4.654, 7.653, 17.872], [3.109, 0.792, 21.588], [5.831, 0.792, 21.784], [9.612, 0.79, 23.175], [0.58, 0.792, 21.78], [1.694, 6.043, 22.07], [3.249, 7.839, 19.484], [5.506, 2.541, 23.601], [6.947, 9.541, 22.074], [8.613, 0.752, 19.406], [5.833, 7.791, 21.783], [9.609, 4.291, 23.178], [8.314, 9.544, 23.549], [8.62, 7.833, 19.503], [3.106, 4.292, 21.59], [0.256, 6.042, 23.599], [1.951, 4.3, 17.994], [1.679, 6.674, 13.244], [9.822, 7.308, 17.506], [3.4, 6.624, 14.94], [5.205, 7.717, 12.69], [1.318, 10.142, 13.816], [8.694, 3.205, 14.61], [3.922, 1.172, 15.813], [4.7, 0.866, 18.006], [0.408, 9.599, 17.061], [4.418, 2.588, 19.73], [8.274, 8.673, 15.543], [5.191, 4.385, 15.037], [5.099, 9.51, 16.184], [8.877, 8.799, 13.368], [2.019, 1.065, 17.749], [8.13, 1.287, 15.643], [6.389, 6.075, 16.234], [1.831, 1.64, 13.506], [8.24, 6.898, 16.203], [0.628, 4.18, 13.926]]}, "notes_on_the_results": {"known_limit": "Where our DFT code holds a lanthanide's 4f shell in the core, it uses pslibrary's PAW files with an added f projector. That projector was set by agreement with VASP, so a repeat in VASP isn't wholly independent. "}, "run_times": ["melt and quench of 2 cells with the learned potential PET-MAD, 64 runs (165 atoms): 2,134 to 5,197 s each on 4 vCPUs (AMD EPYC, Intel Xeon).", "r²SCAN relaxation in our DFT code, 128 runs (165 atoms): 143 to 984 s each on 16 vCPUs (AMD EPYC, Intel Xeon).", "HSE06 single point in our DFT code, 4 runs (165 atoms): 661 to 1,002 s each on 16 vCPUs (AMD EPYC, Intel Xeon)."]}